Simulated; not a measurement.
{"material": "amorphous Si₂₆Te₇₄", "nominal_atomic_percent": {"Si": 26.0, "Te": 74.0}, "how_its_cells_were_made": "A learned potential (a NEP) cooled 6 melts of about 100 atoms (starting temperature 1200 K) at 0.7 K/ps, under 0.3 GPa, and another, PET-MAD, annealed them. VASP, in r²SCAN+rVV10 without spin, then relaxed each glass's atoms and volume at 0 K. The melts were cooled under a load, which was chosen to bring six trial glasses near their measured densities. So fast a quench leaves more disorder than a real glass has, and the composition may really crystallise or unmix.", "cells": 6, "density": {"method": "The volume that VASP's r²SCAN+rVV10 gave after the learned potential's quench.", "known_error": "It was about 4% under the measured density in 32 chalcogenide glasses and films.", "g_per_cm3": 4.71}, "thermal_conductivity": {"method": "Calculated by the harmonic theory of Allen and Feldman, in r²SCAN+rVV10 without spin, by our plane-wave PAW DFT code. That relaxed each cell's atoms again at its volume, to 0.003 eV/Å, and found its force constants by perturbation theory, at 300 eV and Γ. They were interpolated to 4×4×4 wavevectors, with the long-ranged forces of the Born charges. Those forces are left out in cells 1, 2, 4 and 5, where the filled and empty levels at that k-point, which may be a defect's, lie within 0.5 eV, and the levels there are smeared by 0.05 eV. A mode's diffusivity sums its couplings to the others by the heat flux, and we gave that sum's delta function a Gaussian's standard deviation of 0.3 to 0.31 meV, which is four spacings of the lower half of the modes. The modes have Bose–Einstein statistics, and the structure is frozen at every temperature. Anharmonicity, the long free paths of sound waves, any electrons' heat and a film's interfaces are left out.", "known_error": "It usually reads low, and it failed its check on changes. For about 35 chalcogenide glasses and films at room temperature, it gave a median of about 0.75 of the measured value, and 0.6 to 1.15 for eight in ten. Most bulk selenides read about 0.7, as did Ge₂Sb₂Te₅, the best-measured film, while one laboratory's films and two Te-rich glasses mostly read high. It followed the changes among bulk Ge–Ga–Se glasses, but among like tellurides it did worse than assuming none. Other temperatures are unchecked, and many such glasses soften or crystallise below 600 K.", "numerical_tests": "In tests on about ten chalcogenide cells, another k-point moved the value at 300 K by up to 4%, and the recommended 500 eV by about 1% at most. Leaving out the Born charges' forces lowered it by 2 to 6%. VASP's force constants, with our own sum, gave 7% more in one cell. Twice the atoms moved GeSe₂'s by −1 ± 3%.", "at_300_k_w_per_m_k": 0.118, "its_standard_error_over_the_cells": 0.003, "by_cell_at_300_k_w_per_m_k": {"1": 0.126, "2": 0.119, "3": 0.115, "4": 0.124, "5": 0.114, "6": 0.108}, "thermal_diffusivity_at_300_k_mm2_per_s": 0.109, "by_temperature_w_per_m_k": {"100 K": 0.108, "150 K": 0.113, "200 K": 0.116, "250 K": 0.117, "300 K": 0.118, "400 K": 0.119, "500 K": 0.119, "600 K": 0.119}}, "minimum_thermal_conductivity": {"method": "Cahill and Pohl's formula, for comparison, with the speeds of sound from Voigt's averages of VASP's r²SCAN+rVV10 elastic constants. For those a learned potential proposed how the ions follow a strain.", "known_error": "It reads high. For about 35 chalcogenides, the value at 300 K was a median 1.3 times the measured one, and 1.1 to 2.1 for eight in ten. Such cells' Young's moduli average about 14% under the measured ones, so the speeds are probably a little low.", "longitudinal_and_transverse_speeds_km_per_s": [2.2, 1.22], "at_300_k_w_per_m_k": 0.23, "at_high_temperature_w_per_m_k": 0.24}, "thermodynamics": {"method": "Our harmonic sums over the same r²SCAN+rVV10 modes of our DFT code, at constant volume.", "known_error": "They weren't checked against measurements. They leave out anharmonicity, expansion, the glass transition and the configurational entropy.", "heat_capacity_j_per_g_k": {"100 K": 0.171, "150 K": 0.199, "200 K": 0.214, "250 K": 0.224, "300 K": 0.229, "400 K": 0.236, "500 K": 0.239, "600 K": 0.241}, "vibrational_entropy_at_300_k_j_per_k_and_mole_of_atoms": 43.7, "zero_point_energy_mev_per_atom": 27.6}, "vibrations": {"method": "Our sums over the same harmonic r²SCAN+rVV10 modes and Allen–Feldman diffusivities of our DFT code, with the cells pooled. A participation ratio is 1 where all atoms share a mode's energy equally.", "known_error": "They weren't checked against measurements. In four cells of various glasses, VASP's wavenumbers agreed within about 5 cm⁻¹ (root mean square). So small a cell describes the lowest band poorly, and overstates a localised mode's participation ratio.", "columns": ["per cent of the modes", "their mean diffusivity in mm²/s", "per cent of the conductivity at 300 K", "their mean participation ratio at Γ", "per cent of the infrared intensity at Γ, by the Born charges of cells 3 and 6"], "by_wavenumber_per_cm": {"0 to 50": [22.1, 0.26, 56.2, 0.37, 3.1], "50 to 100": [31.4, 0.116, 35.3, 0.37, 7.7], "100 to 150": [13.8, 0.026, 3.4, 0.16, 8.8], "150 to 200": [6.9, 0.007, 0.4, 0.05, 4.6], "200 to 250": [1.6, 0.002, 0.0, 0.05, 3.6], "250 to 300": [1.6, 0.007, 0.1, 0.04, 4.7], "300 to 350": [10.8, 0.029, 2.5, 0.08, 45.9], "350 to 400": [9.6, 0.028, 2.0, 0.08, 19.6], "400 to 450": [0.9, 0.002, 0.0, 0.03, 1.5], "450 to 500": [1.4, 0.0, 0.0, 0.03, 0.6]}}, "run_times": ["r²SCAN+rVV10 relaxation, perturbation theory and Allen–Feldman sums in our DFT code, 4 runs (100 atoms): 2,152 to 2,689 s each on 16 vCPUs (AMD EPYC).", "r²SCAN+rVV10 relaxation, perturbation theory with a field and Allen–Feldman sums in our DFT code, 2 runs (100 atoms): 2,632 to 2,898 s each on 16 vCPUs (AMD EPYC)."]}